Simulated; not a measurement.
{"series": "Guests put into the same voids of amorphous Ti₄₂Si₈N₅₀, in which only the guest changes", "guest": "V", "host": "amorphous Ti₄₂Si₈N₅₀", "what": "One extra V atom, put in turn into each cell's roomiest void and the roomiest that lies 4.5 Å or more from that, and the lowest way that was found out of the place in which it comes to rest. That can be the site of a host atom, which it has pushed away. These are single hops, often uphill or with neighbours moving too, and not a path across the film.", "method": "Plane-wave PAW DFT in our DFT code, in neutral cells at the host's own lattice, with a Gaussian smearing of 0.1 eV and no vibrational terms. r²SCAN relaxed the atoms to about 0.025 eV/Å, and ran climbing-image elastic bands to 0.06, at the one k-point (¼, ¼, ¼) and without the program's default test that a top has only one unstable direction. Its energies are single points with a search for lower electronic states, on a shifted 2×2×2 mesh, with a smooth cutoff centred on 510 eV, and are extrapolated to no smearing. PBEsol and RPBE have the same structures, scaled to the host's volume in that functional, with no relaxation or search of their own, so a very low barrier can come out negative. They start from r²SCAN's state, or for a foreign guest from V to Ni afresh, with a moment on it.", "search": "The learned potential PET-MAD-S 1.6 let the guest fall, up to six times, to any lower state that it found within 2 Å or behind a barrier under 0.3 eV. It then pulled it in up to 16 directions until it rested in a well 2 Å or more away, and relaxed up to six of those paths. r²SCAN ran up to four of the lowest. From r²SCAN's start, another learned potential then made bands to up to 32 points around the guest, and r²SCAN ran up to three of the lowest. Where r²SCAN met a lower start, both searches proposed again from there, for up to six rounds in all. r²SCAN's lowest band from the last start that moves the guest 1.8 Å or more is given, with any that ends in a well preferred.", "definitions": "The solution energy is the cell's with the guest, less the host's and that of an atom of the guest's element. Where the host relaxed to a lower state once the guest was taken out, that state is the reference (host_settled_by_eV). The barrier is the path's top over its start, and the top over the element is the sum of those two. Any settling of the glass along the path counts in its top and end. An element's reference is its crystal, relaxed in each functional: body-centred cubic V. A rate is (kT/h) exp(−barrier/kT), with that prefactor assumed, for a guest that is already at the start. It ignores the hop back, and so is no rate of diffusion. Neighbours lie within 0.45 Å of the sum of the two covalent radii. Charges and volumes are Bader's, and are null where the program warned of unstable basins at or beside the guest, and for Be, whose charges proved erratic. Moments are Hirshfeld's, and in a host that is otherwise no magnet a small one on the cell alone may be an artefact. atoms_near lists those within 3.6 Å of the guest, by their x, y and z from it in Å. band is at the one k-point, and gives each image's distance of the guest from its start in Å, and its energy in eV. Of the other bands, an unfinished one was usually stopped as too high, so its top is no saddle, and one to no well ends under 0.05 eV below its top. band's_warnings are the program's own codes. estimated_change_at_a_relaxed_volume_eV comes from the pressures and the bulk modulus, and isn't included in any value.", "lab_check": "This missed its check. It rests on three loose measurements of Cu's activation energy, with a mark of 25% on average. The last probably includes the energy of solution, and our mean top over the element is 58% under it. We found no value that we could use for amorphous Ta–N, Ta–Si–N, Ti–Si–N, W–N or a carbide. In 32 scored cases in metallic glasses the same barrier was on average 53% off, and too low in all. So these single hops' barriers and rates shouldn't be taken for those of long-range diffusion. No solution energy was checked.", "known_errors": "Sites differ, so in nitrides and carbides a case's mean solution energy has a standard error of about 0.24 eV (34% of its typical size), and its mean barrier one of 0.23 eV (18%). In other hosts those are 0.16 eV (26%) and 0.18 eV (16%). A missed path leaves a barrier too high, and a missed site leaves a solution energy too high and usually its barrier too low. A settling of the glass that no run exposed counts as binding, and leaves a solution energy too low. The later rounds of the search lowered the first round's top by over 0.1 eV in 161 of 791 voids. In 5% of hops the motion across the top is chiefly the host's, so the barrier of the guest's own step may differ. In 15 cases, a search twice as hard from another seed moved 90 solution energies by a mean of 0.24 eV (31% of their mean size): 22 down and 14 up by over 0.1 eV, and at worst by 2.0. It moved 88 barriers by a mean of 0.29 eV (22% of their mean size): 22 down and 24 up by over 0.1 eV, and at worst by 2.5. It moved those 15 cases' mean barriers by a mean of 0.16 eV (12% of their mean size). Going from the one k-point to the mesh moved 1309 barriers of voids and vacancies by a mean of 0.05 eV (5% of their mean size), and a 3×3×3 mesh then moved 16 voids' barriers by a mean of 0.02 eV (1% of their mean size). VASP's r²SCAN, on the same structures, differed from 23 barriers by a mean of 0.005 eV (0.5% of their mean size). The test of a top's order left 13 voids' barriers unchanged, 12 of them in metallic glasses. Three more, in trial cells of nitrides, gave no comparison, as the repeat found a lower start. No larger cell was tried.", "the_host": {"cells": "3 periodic cells with no surface, chosen from four or five for a low energy and no strong Bragg peak, though so small a cell can be partly ordered or demixed. Learned potentials quenched them from the melt (NEP89, under 1 GPa, at about 100 and 400 K/ps; PET-MAD-S 1.6 at about 200 K/ps), with springs to keep hot anions from pairing. The learned PET-MAD-S 1.6 annealed each briefly and kept whichever of 560 or more local disturbances, swaps of unlike atoms among them, lowered it, and r²SCAN relaxed it to about zero stress. Such a glass can still settle further, and a deposited film can be more porous, less pure or crystalline.", "atoms_in_a_cell": {"N": 60, "Si": 10, "Ti": 50}, "in_r²SCAN_without_spin": {"density_g_cm3": 4.37, "one_cell's_rough_bulk_modulus_GPa": 180, "states_at_the_Fermi_level_per_eV_and_atom": 0.34, "mean_Bader_charges_e": {"N": -1.82, "Si": 1.97, "Ti": 1.79}}}, "over_the_voids": {"solution_energy_eV": {"count": 6, "mean": {"r²SCAN": -0.56, "PBEsol": -0.85, "RPBE": -0.3}, "r²SCAN's_range": [-1.89, 0.1], "r²SCAN's_standard_error": 0.29, "methods'_agreement_beyond_0.05_eV": {"on_each_member's_sign": {"agree": 4, "disagree": 2}, "on_each_pair's_order": {"agree": 12, "disagree": 2, "too_close_to_tell": 1}}}, "barrier_eV": {"count": 6, "mean": {"r²SCAN": 1.34, "PBEsol": 1.59, "RPBE": 1.43}, "r²SCAN's_range": [0.96, 1.73], "r²SCAN's_standard_error": 0.12, "methods'_agreement_beyond_0.05_eV": {"on_each_member's_sign": {"agree": 6, "disagree": 0}, "on_each_pair's_order": {"agree": 7, "disagree": 3, "too_close_to_tell": 5}}}, "top_over_the_element_eV": {"count": 6, "mean": {"r²SCAN": 0.78, "PBEsol": 0.74, "RPBE": 1.13}, "r²SCAN's_range": [-0.58, 1.46], "r²SCAN's_standard_error": 0.29, "methods'_agreement_beyond_0.05_eV": {"on_each_member's_sign": {"agree": 6, "disagree": 0}, "on_each_pair's_order": {"agree": 12, "disagree": 3}}}}, "voids": [{"cell": 1, "solution_energy_eV": {"r²SCAN": -0.05, "PBEsol": -0.32, "RPBE": 0.24}, "barrier_eV": {"r²SCAN": 1.17, "PBEsol": 1.71, "RPBE": 1.46}, "top_over_the_element_eV": {"r²SCAN": 1.13, "PBEsol": 1.38, "RPBE": 1.71}, "end_over_start_eV": {"r²SCAN": 0.94, "PBEsol": 1.43, "RPBE": 1.2}, "log10_of_the_hop's_rate_per_s": {"100 °C": {"r²SCAN": -3.0, "PBEsol": -10.1, "RPBE": -6.8, "spread": 7.1}, "400 °C": {"r²SCAN": 4.4, "PBEsol": 0.4, "RPBE": 2.2, "spread": 4.0}}, "in_r²SCAN": {"start's_distance_from_the_void_Å": 1.5, "at_the_start": {"neighbours": {"N": {"count": 5, "shortest_Å": 1.97, "mean_Å": 2.15}, "Si": {"count": 1, "shortest_Å": 2.73, "mean_Å": 2.73}, "Ti": {"count": 6, "shortest_Å": 2.65, "mean_Å": 2.86}}, "charge_e": 1.38, "volume_Å³": 10.8, "moment_μB": 1.5, "cell's_moment_μB": 1.4, "moment's_size_in_each_method_μB": {"r²SCAN": 1.5, "PBEsol": 0.3, "RPBE": 0.9}, "atoms_near": "N -0.51 1.85 0.43; N -0.95 -1.05 1.54; N -1.58 -0.49 -1.35; N 1.00 -1.68 -0.93; N 2.18 0.86 -0.32; Ti -0.42 -2.60 0.31; Ti -2.16 1.53 -0.67; Si 2.31 -0.54 -1.35; Ti -1.44 0.97 2.21; Ti -0.11 -0.75 -2.75; Ti -2.75 -1.05 0.31; Ti 1.23 2.88 0.22; N -3.30 0.84 0.78; N 0.17 1.42 3.30"}, "host_atoms_displaced_over_1_Å_at_the_start": {}, "rise_in_the_cell's_pressure_on_insertion_GPa": 0.61, "estimated_change_at_a_relaxed_volume_eV": {"solution_energy": -0.01, "barrier": 0.01}, "at_the_top": {"neighbours": {"N": {"count": 5, "shortest_Å": 2.2, "mean_Å": 2.31}, "Si": {"count": 3, "shortest_Å": 2.65, "mean_Å": 2.72}, "Ti": {"count": 6, "shortest_Å": 2.82, "mean_Å": 3.07}}, "charge_e": 1.34, "volume_Å³": 10.8, "moment_μB": 2.3, "cell's_moment_μB": 1.9, "moment's_size_in_each_method_μB": {"r²SCAN": 2.3, "PBEsol": 1.9, "RPBE": 2.1}, "atoms_near": "N -0.24 -1.09 -1.90; N 1.07 1.36 -1.40; N 1.93 -1.24 0.02; N 1.48 0.99 1.51; N -2.28 -0.73 0.60; Si 1.09 -0.07 -2.41; Si 2.13 1.64 0.01; N 0.08 -0.82 2.58; Ti -1.80 -1.98 -0.91; Si 0.16 0.90 2.67; Ti 0.97 -2.58 -0.98; N -1.80 2.21 -0.70; Ti 1.97 -1.08 1.94; Ti -1.14 -2.21 1.85; N -1.15 1.85 2.21; Ti -2.77 1.33 1.14; Ti -0.08 3.22 -0.79; N -0.52 -3.40 0.15"}, "moving_most_across_the_top": "the guest", "at_the_end": {"neighbours": {"N": {"count": 5, "shortest_Å": 2.08, "mean_Å": 2.2}, "Si": {"count": 3, "shortest_Å": 2.65, "mean_Å": 2.66}, "Ti": {"count": 6, "shortest_Å": 2.73, "mean_Å": 3.09}}, "charge_e": 1.35, "volume_Å³": 10.5, "moment_μB": 2.1, "cell's_moment_μB": 2.7, "moment's_size_in_each_method_μB": {"r²SCAN": 2.1, "PBEsol": 1.5, "RPBE": 1.8}}, "jump_Å": 2.05, "neighbours_left_behind": 6, "other_atoms_that_moved_over_1_Å": [], "band": [[0.0, 0.0], [0.2, 0.13], [0.8, 0.38], [1.2, 0.82], [1.7, 1.28], [2.0, 1.17], [2.0, 1.09]], "band's_warnings": ["neb_electronic_states"], "other_bands'_tops_eV": ["1.44", "1.65 (unfinished)", "2.10 (unfinished)"], "moved_with_spin": true, "rise_in_the_cell's_pressure_from_start_to_top_GPa": -0.31}}, {"cell": 1, "solution_energy_eV": {"r²SCAN": -0.65, "PBEsol": -0.56, "RPBE": -0.08}, "barrier_eV": {"r²SCAN": 1.64, "PBEsol": 1.36, "RPBE": 1.59}, "top_over_the_element_eV": {"r²SCAN": 0.99, "PBEsol": 0.8, "RPBE": 1.5}, "end_over_start_eV": {"r²SCAN": 0.95, "PBEsol": 0.41, "RPBE": 0.73}, "log10_of_the_hop's_rate_per_s": {"100 °C": {"r²SCAN": -9.2, "PBEsol": -5.5, "RPBE": -8.5, "spread": 3.7}, "400 °C": {"r²SCAN": 0.9, "PBEsol": 3.0, "RPBE": 1.3, "spread": 2.1}}, "in_r²SCAN": {"start's_distance_from_the_void_Å": 0.5, "at_the_start": {"neighbours": {"N": {"count": 5, "shortest_Å": 2.1, "mean_Å": 2.16}, "Si": {"count": 1, "shortest_Å": 2.91, "mean_Å": 2.91}, "Ti": {"count": 9, "shortest_Å": 2.76, "mean_Å": 3.12}}, "charge_e": 1.38, "volume_Å³": 10.6, "moment_μB": 2.1, "cell's_moment_μB": 3.3, "moment's_size_in_each_method_μB": {"r²SCAN": 2.1, "PBEsol": 1.5, "RPBE": 1.8}, "atoms_near": "N 1.20 0.89 -1.47; N -1.75 -0.11 -1.16; N 0.20 -2.15 -0.27; N 1.03 0.56 1.85; N -0.46 2.14 0.44; Ti -1.23 1.15 2.18; Ti -1.35 -1.95 -1.52; Ti -0.38 0.56 -2.77; Ti -2.13 1.84 -0.60; Si 2.66 0.06 -1.18; Ti 0.57 2.99 -1.14; Ti 1.13 2.67 1.53; N 2.67 -1.66 -1.14; N -2.95 1.07 1.20; Ti 2.01 -2.66 0.60; Ti -3.31 -0.70 0.37; Si 2.79 0.72 1.84; Ti -0.84 -3.17 1.16; N -0.01 -1.54 -3.19; N 3.53 0.31 0.36; N -2.48 -2.56 0.13; N 0.93 -2.53 2.38"}, "host_atoms_displaced_over_1_Å_at_the_start": {}, "rise_in_the_cell's_pressure_on_insertion_GPa": 0.03, "estimated_change_at_a_relaxed_volume_eV": {"solution_energy": 0.0, "barrier": 0.0}, "at_the_top": {"neighbours": {"N": {"count": 3, "shortest_Å": 1.97, "mean_Å": 2.04}, "Si": {"count": 1, "shortest_Å": 2.98, "mean_Å": 2.98}, "Ti": {"count": 6, "shortest_Å": 2.63, "mean_Å": 2.87}}, "charge_e": 1.18, "volume_Å³": 12.0, "moment_μB": 2.0, "cell's_moment_μB": 2.0, "moment's_size_in_each_method_μB": {"r²SCAN": 2.0, "PBEsol": 1.4, "RPBE": 1.7}, "atoms_near": "N 0.26 -1.46 -1.29; N 1.02 -1.31 1.21; N 0.99 1.56 1.02; Ti -1.16 2.05 1.15; Ti -0.40 -2.64 0.21; N -1.70 0.71 -2.10; Ti 1.23 0.10 2.52; Ti 2.25 -1.60 -0.59; Si -1.56 -0.42 2.51; Ti -1.33 -1.10 -2.49; N -2.42 -1.68 -0.89; N -0.49 3.17 -0.44; N -1.63 -2.07 1.94; Si 2.74 1.61 0.81; Ti -3.23 0.09 -0.55; N 1.29 1.95 -2.54; N -2.94 1.89 0.24; N 3.35 0.92 -0.63; Si 2.61 0.95 -2.26"}, "moving_most_across_the_top": "Ti, 2.7 Å from the guest", "at_the_end": {"neighbours": {"N": {"count": 4, "shortest_Å": 1.98, "mean_Å": 2.07}, "Si": {"count": 1, "shortest_Å": 2.47, "mean_Å": 2.47}, "Ti": {"count": 7, "shortest_Å": 2.41, "mean_Å": 2.85}}, "charge_e": 1.12, "volume_Å³": 11.2, "moment_μB": 0.7, "cell's_moment_μB": 0.1, "moment's_size_in_each_method_μB": {"r²SCAN": 0.7, "PBEsol": 0.0, "RPBE": 0.0}}, "jump_Å": 2.37, "neighbours_left_behind": 9, "other_atoms_that_moved_over_1_Å": ["Ti 1.2"], "band": [[0.0, 0.0], [0.0, 0.03], [0.1, 0.3], [0.8, 1.36], [1.1, 1.6], [1.3, 1.71], [1.4, 1.58], [1.8, 1.69], [2.2, 1.2], [2.4, 0.96]], "band's_warnings": ["neb_electronic_states"], "other_bands'_tops_eV": ["1.73", "3.26 (unfinished)", "2.24 (unfinished)"], "moved_with_spin": true, "rise_in_the_cell's_pressure_from_start_to_top_GPa": -0.26}}, {"cell": 2, "solution_energy_eV": {"r²SCAN": -1.89, "PBEsol": -2.22, "RPBE": -1.72}, "barrier_eV": {"r²SCAN": 1.32, "PBEsol": 1.74, "RPBE": 1.54}, "top_over_the_element_eV": {"r²SCAN": -0.58, "PBEsol": -0.48, "RPBE": -0.18}, "end_over_start_eV": {"r²SCAN": 0.22, "PBEsol": 0.1, "RPBE": 0.32}, "log10_of_the_hop's_rate_per_s": {"100 °C": {"r²SCAN": -4.9, "PBEsol": -10.6, "RPBE": -7.8, "spread": 5.7}, "400 °C": {"r²SCAN": 3.3, "PBEsol": 0.1, "RPBE": 1.7, "spread": 3.2}}, "host_settled_by_eV": {"r²SCAN": 0.22}, "in_r²SCAN": {"start's_distance_from_the_void_Å": 2.3, "at_the_start": {"neighbours": {"N": {"count": 3, "shortest_Å": 1.85, "mean_Å": 1.92}, "Si": {"count": 1, "shortest_Å": 2.4, "mean_Å": 2.4}, "Ti": {"count": 6, "shortest_Å": 2.56, "mean_Å": 2.82}}, "charge_e": 1.19, "volume_Å³": 10.6, "moment_μB": 0.0, "atoms_near": "N 0.34 -0.84 1.61; N -1.84 -0.02 -0.31; N 0.66 -1.36 -1.36; Si 0.65 2.29 -0.32; Ti 1.51 0.33 -2.03; Ti -1.35 -1.55 -1.67; Ti -1.79 -1.37 1.43; Ti 0.84 -2.52 0.38; N -1.29 -2.87 0.10; Ti 2.35 -0.25 2.12; Ti -2.22 1.67 -1.60; N -0.82 3.00 -0.98; N 1.68 2.34 -1.82; Si 3.40 -0.60 -0.15"}, "host_atoms_displaced_over_1_Å_at_the_start": {"Ti": 1}, "rise_in_the_cell's_pressure_on_insertion_GPa": 0.77, "estimated_change_at_a_relaxed_volume_eV": {"solution_energy": -0.02, "barrier": 0.01}, "at_the_top": {"neighbours": {"N": {"count": 4, "shortest_Å": 1.94, "mean_Å": 2.34}, "Si": {"count": 2, "shortest_Å": 2.42, "mean_Å": 2.56}, "Ti": {"count": 6, "shortest_Å": 2.78, "mean_Å": 3.2}}, "charge_e": 1.23, "volume_Å³": 12.3, "moment_μB": 2.0, "cell's_moment_μB": 2.3, "moment's_size_in_each_method_μB": {"r²SCAN": 2.0, "PBEsol": 1.5, "RPBE": 1.8}, "atoms_near": "N 0.55 -1.85 0.06; N 0.90 1.93 -0.38; Si 0.77 1.24 -1.94; N -1.67 -0.92 -1.78; N 2.00 0.20 1.74; Si -2.35 0.12 1.32; Ti -1.55 -2.30 -0.20; Ti 2.56 -1.30 0.59; Ti -0.49 3.16 0.57; N -0.65 1.99 -2.57; Ti 2.32 2.28 0.83; Ti 0.83 1.13 3.05; Ti 0.59 -3.10 1.57; N -0.25 -0.57 3.48"}, "moving_most_across_the_top": "the guest", "at_the_end": {"neighbours": {"N": {"count": 4, "shortest_Å": 1.96, "mean_Å": 2.06}, "Si": {"count": 2, "shortest_Å": 2.59, "mean_Å": 2.8}, "Ti": {"count": 8, "shortest_Å": 2.56, "mean_Å": 3.04}}, "charge_e": 1.39, "volume_Å³": 9.6, "moment_μB": 1.2, "cell's_moment_μB": 1.0, "moment's_size_in_each_method_μB": {"r²SCAN": 1.2, "PBEsol": 0.0, "RPBE": 0.6}}, "jump_Å": 2.96, "neighbours_left_behind": 6, "other_atoms_that_moved_over_1_Å": ["N 1.6", "Si 1.3"], "band": [[0.0, 0.0], [1.0, 1.08], [1.5, 0.91], [1.8, 1.31], [2.5, 0.87], [2.9, 0.46], [3.0, 0.18]], "other_bands'_tops_eV": ["1.31", "1.31", "3.13 (unfinished)"], "moved_with_spin": true, "rise_in_the_cell's_pressure_from_start_to_top_GPa": -0.38}}, {"cell": 2, "solution_energy_eV": {"r²SCAN": -0.27, "PBEsol": -0.81, "RPBE": -0.1}, "barrier_eV": {"r²SCAN": 1.73, "PBEsol": 1.78, "RPBE": 1.67}, "top_over_the_element_eV": {"r²SCAN": 1.46, "PBEsol": 0.97, "RPBE": 1.57}, "end_over_start_eV": {"r²SCAN": 1.4, "PBEsol": 1.59, "RPBE": 1.4}, "log10_of_the_hop's_rate_per_s": {"100 °C": {"r²SCAN": -10.5, "PBEsol": -11.1, "RPBE": -9.7, "spread": 1.4}, "400 °C": {"r²SCAN": 0.2, "PBEsol": -0.1, "RPBE": 0.6, "spread": 0.7}}, "in_r²SCAN": {"start's_distance_from_the_void_Å": 0.8, "at_the_start": {"neighbours": {"N": {"count": 5, "shortest_Å": 1.97, "mean_Å": 2.09}, "Si": {"count": 1, "shortest_Å": 2.6, "mean_Å": 2.6}, "Ti": {"count": 8, "shortest_Å": 2.42, "mean_Å": 2.95}}, "charge_e": 1.36, "volume_Å³": 9.2, "moment_μB": 0.0, "cell's_moment_μB": 0.2, "atoms_near": "N -0.44 1.67 -0.94; N -0.26 0.22 2.01; N -1.71 -0.90 -0.71; N 1.96 0.55 0.62; N 1.34 -1.82 -0.10; Ti -2.05 -0.30 1.24; Si 2.44 -0.63 -0.62; Ti 1.45 -1.06 1.90; Ti 1.55 2.15 -0.75; Ti -2.21 0.90 -1.53; Ti 0.92 1.93 2.03; N 2.17 0.20 -2.15; N -0.63 0.33 -3.11; Ti -1.29 -1.49 -2.52; N -2.95 1.28 0.55; Ti -1.31 3.01 0.30; Ti 0.41 -3.30 -1.14; Si 1.00 -0.30 -3.42; N 0.59 -2.00 -2.92"}, "host_atoms_displaced_over_1_Å_at_the_start": {}, "rise_in_the_cell's_pressure_on_insertion_GPa": 0.23, "estimated_change_at_a_relaxed_volume_eV": {"solution_energy": 0.0, "barrier": -0.01}, "at_the_top": {"neighbours": {"N": {"count": 5, "shortest_Å": 1.98, "mean_Å": 2.08}, "Si": {"count": 2, "shortest_Å": 2.61, "mean_Å": 2.7}, "Ti": {"count": 6, "shortest_Å": 2.49, "mean_Å": 3.01}}, "charge_e": 1.48, "volume_Å³": 9.4, "moment_μB": 1.6, "cell's_moment_μB": 1.3, "moment's_size_in_each_method_μB": {"r²SCAN": 1.6, "PBEsol": 0.4, "RPBE": 1.0}, "atoms_near": "N -0.54 1.82 0.57; N -1.49 0.10 -1.34; N -1.55 -0.82 1.01; N 0.41 -1.84 -1.11; N 2.16 0.12 -0.44; Ti -1.55 -1.75 -0.85; Ti -2.37 1.02 0.24; Si 1.57 -0.74 -1.95; Si 2.48 -0.62 1.14; Ti 1.43 2.28 0.94; N 1.88 0.61 2.24; N 1.62 -2.00 1.64; Ti 0.35 -3.17 0.60; Ti -0.63 3.23 -0.93; Ti -1.91 -0.20 2.88"}, "moving_most_across_the_top": "N, 2.0 Å from the guest", "at_the_end": {"neighbours": {"N": {"count": 4, "shortest_Å": 1.97, "mean_Å": 2.12}, "Si": {"count": 1, "shortest_Å": 2.4, "mean_Å": 2.4}, "Ti": {"count": 6, "shortest_Å": 2.64, "mean_Å": 2.9}}, "charge_e": 1.07, "volume_Å³": 12.8, "moment_μB": 1.6, "cell's_moment_μB": 2.2, "moment's_size_in_each_method_μB": {"r²SCAN": 1.6, "PBEsol": 0.5, "RPBE": 1.2}}, "jump_Å": 2.68, "neighbours_left_behind": 10, "other_atoms_that_moved_over_1_Å": ["N 1.3", "Si 1.1"], "band": [[0.0, 0.0], [0.5, 0.94], [1.1, 1.33], [1.5, 1.61], [1.7, 1.82], [2.2, 1.55], [2.7, 1.46]], "other_bands'_tops_eV": ["1.93", "2.59 (unfinished)", "3.53 (unfinished)"], "moved_with_spin": true, "rise_in_the_cell's_pressure_from_start_to_top_GPa": 0.58}}, {"cell": 3, "solution_energy_eV": {"r²SCAN": -0.59, "PBEsol": -1.05, "RPBE": -0.34}, "barrier_eV": {"r²SCAN": 1.2, "PBEsol": 1.74, "RPBE": 1.29}, "top_over_the_element_eV": {"r²SCAN": 0.6, "PBEsol": 0.69, "RPBE": 0.94}, "end_over_start_eV": {"r²SCAN": 0.38, "PBEsol": 0.53, "RPBE": 0.31}, "log10_of_the_hop's_rate_per_s": {"100 °C": {"r²SCAN": -3.3, "PBEsol": -10.6, "RPBE": -4.5, "spread": 7.3}, "400 °C": {"r²SCAN": 4.2, "PBEsol": 0.1, "RPBE": 3.5, "spread": 4.1}}, "in_r²SCAN": {"start's_distance_from_the_void_Å": 1.0, "at_the_start": {"neighbours": {"N": {"count": 4, "shortest_Å": 1.94, "mean_Å": 2.04}, "Ti": {"count": 8, "shortest_Å": 2.62, "mean_Å": 2.84}}, "charge_e": 1.04, "volume_Å³": 11.3, "moment_μB": 0.0, "atoms_near": "N 1.73 -0.81 -0.36; N -0.36 1.20 -1.50; N -2.07 0.17 0.20; N 0.60 0.70 1.99; Ti 1.59 0.71 -1.96; Ti 0.41 2.62 0.04; Ti -2.10 -1.75 -0.21; Ti 2.51 0.65 0.89; Ti -1.62 0.92 2.04; Ti 0.78 -2.24 -1.74; Ti -2.22 1.98 -0.75; Si 0.30 -0.63 3.06; Ti -1.11 -0.38 -2.96; N 2.40 2.10 -0.52; N 0.44 -2.17 2.39; N -1.41 2.80 0.95; N -1.37 -2.21 -2.02; N 0.99 -0.73 -3.35"}, "host_atoms_displaced_over_1_Å_at_the_start": {}, "rise_in_the_cell's_pressure_on_insertion_GPa": -0.26, "estimated_change_at_a_relaxed_volume_eV": {"solution_energy": 0.0, "barrier": -0.02}, "at_the_top": {"neighbours": {"N": {"count": 3, "shortest_Å": 1.91, "mean_Å": 2.04}, "Si": {"count": 1, "shortest_Å": 2.59, "mean_Å": 2.59}, "Ti": {"count": 6, "shortest_Å": 2.68, "mean_Å": 2.99}}, "charge_e": 1.11, "volume_Å³": 12.9, "moment_μB": 2.1, "cell's_moment_μB": 2.4, "moment's_size_in_each_method_μB": {"r²SCAN": 2.1, "PBEsol": 1.2, "RPBE": 1.8}, "atoms_near": "N 1.54 0.17 -1.12; N -0.15 -1.05 1.72; N 0.10 1.69 1.37; Si -0.30 0.47 2.53; Ti 2.01 1.75 0.28; N -0.06 -2.67 -1.02; Ti 0.18 -1.37 -2.60; Ti -0.25 -2.81 0.91; Ti -2.78 -0.61 -0.87; N -2.79 1.27 -0.54; Ti -2.23 1.88 1.27; Ti 0.88 1.74 -2.54; N -1.02 2.31 -2.20; N 2.61 -0.25 2.26; N -1.98 -1.10 -2.66; N -1.98 0.38 2.86; N -3.06 -1.50 0.82"}, "moving_most_across_the_top": "the guest", "at_the_end": {"neighbours": {"N": {"count": 5, "shortest_Å": 1.86, "mean_Å": 2.05}, "Si": {"count": 1, "shortest_Å": 2.99, "mean_Å": 2.99}, "Ti": {"count": 7, "shortest_Å": 2.55, "mean_Å": 2.75}}, "charge_e": 1.33, "volume_Å³": 9.1, "moment_μB": 0.5, "cell's_moment_μB": 0.2, "moment's_size_in_each_method_μB": {"r²SCAN": 0.5, "PBEsol": 0.0, "RPBE": 0.0}}, "jump_Å": 2.79, "neighbours_left_behind": 9, "other_atoms_that_moved_over_1_Å": [], "band": [[0.0, 0.0], [0.1, 0.13], [0.9, 0.7], [1.4, 1.17], [2.0, 0.94], [2.8, 0.55], [2.8, 0.27]], "other_bands'_tops_eV": ["1.19", "1.34", "2.64 (unfinished)"], "moved_with_spin": true, "rise_in_the_cell's_pressure_from_start_to_top_GPa": 1.08}}, {"cell": 3, "solution_energy_eV": {"r²SCAN": 0.1, "PBEsol": -0.14, "RPBE": 0.23}, "barrier_eV": {"r²SCAN": 0.96, "PBEsol": 1.21, "RPBE": 1.01}, "top_over_the_element_eV": {"r²SCAN": 1.06, "PBEsol": 1.07, "RPBE": 1.24}, "end_over_start_eV": {"r²SCAN": 0.49, "PBEsol": 0.7, "RPBE": 0.52}, "log10_of_the_hop's_rate_per_s": {"100 °C": {"r²SCAN": -0.1, "PBEsol": -3.4, "RPBE": -0.8, "spread": 3.3}, "400 °C": {"r²SCAN": 6.0, "PBEsol": 4.1, "RPBE": 5.6, "spread": 1.9}}, "in_r²SCAN": {"start's_distance_from_the_void_Å": 1.7, "at_the_start": {"neighbours": {"N": {"count": 3, "shortest_Å": 2.02, "mean_Å": 2.06}, "Si": {"count": 2, "shortest_Å": 2.47, "mean_Å": 2.58}, "Ti": {"count": 6, "shortest_Å": 2.46, "mean_Å": 2.85}}, "charge_e": 0.51, "volume_Å³": 13.7, "moment_μB": 0.0, "atoms_near": "N 0.13 -0.69 -1.89; N 0.61 0.48 1.86; N -1.93 0.02 0.95; Ti 1.16 2.13 0.42; Si 1.59 -1.50 -1.15; Ti -0.54 1.38 -2.00; Ti -2.00 -1.04 -1.13; Si -1.06 0.50 2.43; Ti 2.47 -0.39 1.42; N -2.41 0.92 -1.81; Ti -2.67 1.94 0.14; N -2.00 -2.78 -0.06; Ti -1.99 -2.19 1.77; N 0.99 -3.19 -1.27"}, "host_atoms_displaced_over_1_Å_at_the_start": {"N": 1}, "rise_in_the_cell's_pressure_on_insertion_GPa": 0.96, "estimated_change_at_a_relaxed_volume_eV": {"solution_energy": -0.03, "barrier": 0.0}, "at_the_top": {"neighbours": {"N": {"count": 4, "shortest_Å": 2.01, "mean_Å": 2.2}, "Si": {"count": 2, "shortest_Å": 2.4, "mean_Å": 2.52}, "Ti": {"count": 7, "shortest_Å": 2.56, "mean_Å": 3.02}}, "charge_e": 1.01, "volume_Å³": 12.5, "moment_μB": 1.7, "cell's_moment_μB": 2.6, "moment's_size_in_each_method_μB": {"r²SCAN": 1.7, "PBEsol": 0.9, "RPBE": 1.3}, "atoms_near": "N 0.68 1.30 1.37; N 0.16 0.14 -2.16; N -1.91 0.97 0.57; N -1.68 -1.65 -0.43; Si 1.81 -0.11 -1.57; Ti -1.94 -0.09 -1.67; Si -0.97 1.43 1.99; Ti -1.93 -1.24 1.46; Ti 2.63 0.51 0.98; Ti -0.28 2.16 -2.28; Ti 1.18 2.93 -0.02; N 1.02 -2.40 -1.81; Ti 2.16 -2.50 -0.05; Ti -0.57 -3.18 -0.98; N -1.50 0.10 3.06; N 2.89 -1.26 1.44"}, "moving_most_across_the_top": "Si, 2.4 Å from the guest", "at_the_end": {"neighbours": {"N": {"count": 3, "shortest_Å": 2.02, "mean_Å": 2.03}, "Si": {"count": 1, "shortest_Å": 2.46, "mean_Å": 2.46}, "Ti": {"count": 7, "shortest_Å": 2.57, "mean_Å": 2.9}}, "charge_e": 0.83, "volume_Å³": 13.2, "moment_μB": 1.2, "cell's_moment_μB": 1.0, "moment's_size_in_each_method_μB": {"r²SCAN": 1.2, "PBEsol": 0.0, "RPBE": 0.3}}, "jump_Å": 2.03, "neighbours_left_behind": 6, "other_atoms_that_moved_over_1_Å": [], "band": [[0.0, 0.0], [0.3, 0.17], [0.8, 0.49], [1.1, 0.97], [1.3, 0.9], [1.9, 0.61], [2.0, 0.53]], "other_bands'_tops_eV": ["1.01", "1.01", "3.39 (unfinished)", "3.44 (unfinished)"], "moved_with_spin": true, "rise_in_the_cell's_pressure_from_start_to_top_GPa": 0.02}}], "run_times": ["a search for paths on the learned potential PET-MAD-S 1.6 (121 atoms): 4,979 s on 16 vCPUs (AMD EPYC).", "r²SCAN relaxations and elastic bands in our DFT code, for a guest in a void, 12 runs (121 atoms): 74 to 283 s each on one H100.", "searches for saddles and their ends with a learned potential, and not DFT, 6 runs (121 atoms): 41 to 91 s each on one shared H100.", "searches for lower electronic states, and single points in r²SCAN, PBEsol and RPBE, in our DFT code, 8 runs (120 to 121 atoms): 37 to 95 s each on one H100.", "r²SCAN relaxation of an element's crystal in our DFT code (1 atoms): 10 s on 8 vCPUs (AMD EPYC).", "PBEsol relaxation of an element's crystal in our DFT code (1 atoms): 8 s on 8 vCPUs (AMD EPYC).", "RPBE relaxation of an element's crystal in our DFT code (1 atoms): 8 s on 8 vCPUs (AMD EPYC).", "searches for lower electronic states, and single points in r²SCAN, PBEsol and RPBE, in our DFT code, 2 runs (120 atoms): 40 to 43 s each on one H200."]}